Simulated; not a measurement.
{"formula": "LiSr3NbO6", "space_group": "R-3c", "property": "relaxed structure and formation energy", "method": {"name": "r²SCAN", "program": "dft", "known_error": "On oxides and halides in our tests, it missed measured formation enthalpies by 0.07 eV per atom and volumes by 1% on average. Its competing phases and elements may have used any of our builds. Put on one zero, their energies agreed within 0.13 meV per atom in nine of ten, but about one magnetic run in fifty ended in another state."}, "notes": ["A learned potential took the relaxation's first steps, and DFT finished it. No distortion of lower symmetry was looked for, except any that an order of spins or orbitals brings, so the crystal may be unstable against one.", "The hull is built from a list of measured and predicted phases of these elements, in the same method. Most of those were relaxed by a learned potential and then loosely by DFT, which in a few left the potential's cell as it was.", "In our tests the cohesive energies of 22 transition metals missed by 0.4 eV per atom on average, and a compound carries its elements' errors in proportion.", "The formation energy is relative to bcc Li, fcc Sr (ferromagnetic in r²SCAN, unlike the real metal; the moments lower that metal by about 8 meV per Sr atom), bcc Nb and O₂ molecules.", "Our list of phases has no other structure of this formula, so none was compared.", "In a wide-gap oxide of Ti, V, Nb, Ta, Mo or W, the gap in r²SCAN is typically 0 to 15% below the measured edge of absorption, by our tests."], "values": {"formation_energy_eV_per_atom": -3.011, "energy_above_hull_meV_per_atom": 0, "cohesive_energy_eV_per_atom": 5.78, "band_gap_eV": 3.85, "gap_is_direct": true, "least_direct_gap_eV": 3.85, "density_g_per_cm3": 4.92, "volume_Å3_per_atom": 14.08, "magnetic_order": "none", "dimensions_of_bonding": 3, "is_polar": false, "nearest_neighbours_Å": {"Nb–O": 2.0, "Li–O": 2.3, "Sr–O": 2.48}, "neighbours": {"Li": "6 O at 2.30 Å [distorted LiO₆ trigonal prism]", "Sr": "8 O at 2.48 to 2.88 Å", "Nb": "6 O at 2.00 Å [NbO₆ octahedron]", "O": "1 Nb at 2.00 Å, 1 Li at 2.30 Å and 4 Sr at 2.48 to 2.88 Å"}, "shortest_distances_of_other_pairs_Å": {"Li–Nb": 2.79, "Sr–Nb": 3.31, "Li–Sr": 3.46, "Sr–Sr": 3.68}, "lowest_mixture_of_other_formulas": [{"formula": "Sr6Nb2O11", "space_group": "P1", "share_of_atoms": 0.576, "formation_energy_eV_per_atom": -3.145, "structure_is_from": "Alexandria"}, {"formula": "Li6Sr3Nb2O11", "space_group": "Pmma", "share_of_atoms": 0.333, "formation_energy_eV_per_atom": -2.749, "structure_is_from": "the Materials Project"}, {"formula": "SrO", "space_group": "Fm-3m", "share_of_atoms": 0.091, "formation_energy_eV_per_atom": -2.976, "structure_is_from": "the Materials Project"}], "energy_above_that_mixture_meV_per_atom": -13}, "structure": {"cell": {"a": 9.802, "c": 11.17}, "sites": [["Li", "6a", 0, 0, 0.25], ["Sr", "18e", 0.3534, 0, 0.25], ["Nb", "6b", 0, 0, 0], ["O", "36f", 0.0243, 0.1763, 0.3955]], "relaxed_in": "r²SCAN", "before_relaxation": {"source": "a calculated one from the Materials Project", "space_group": "R-3c", "cell": {"a": 9.916, "c": 11.308}, "sites": [["Li", "6a", 0, 0, 0.25], ["Sr", "18e", 0.3536, 0, 0.25], ["Nb", "6b", 0, 0, 0], ["O", "36f", 0.0243, 0.1772, 0.3949]]}}, "notes_on_the_results": {"notes": ["Through its 6 O, Li shares faces with 2 Nb, edges with 9 Sr, and corners with 6 Sr. Through its 8 O, Sr shares faces with 4 Sr and 2 Nb, edges with 3 Li and 4 Sr, and corners with 2 Li, 4 Sr and 2 Nb. Through its 6 O, Nb shares faces with 2 Li and 6 Sr, and corners with 6 Sr.", "The relaxed crystal is itself among the listed phases, one from the Materials Project, and the Materials Project or the COD lists a sample in its space group.", "No moments survive from a start with parallel spins.", "The band gap is direct, at the zone-boundary point k = (0.5, 0.5, 0). Here k is in the reciprocal axes of the conventional cell."]}, "run_times": {"relaxation_and_ground_state": ["r²SCAN single point, 2 runs (22 atoms): 13 s (32 k-points, spin-polarised) and 16 s (128 k-points) on 4 vCPUs (AMD EPYC).", "r²SCAN relaxation (22 atoms, 32 k-points, 4 steps): 14 s on 4 vCPUs (AMD EPYC).", "r²SCAN single point with band energies, 2 runs (22 atoms, 32 k-points): 9 s (bands at 42 k-points) and 12 s (bands at 61 k-points) on 16 vCPUs (AMD EPYC).", "r²SCAN single point with band energies (22 atoms, 32 k-points, bands at 23 k-points): 15 s on 4 vCPUs (AMD EPYC).", "Together these used 9.5 vCPU-minutes."]}}